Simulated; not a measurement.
{"formula": "In2Te3", "space_group": "Cc", "property": "Seebeck coefficient against doping and temperature", "of": {"carriers": "holes"}, "method": {"name": "Boltzmann equation at a constant relaxation time, on HSE06's bands with spin–orbit coupling, as our own script fitted them to its levels and r²SCAN's", "program": "The DFT code and BoltzTraP2 26.3.1", "known_error": "In our tests on 16 doped crystals with gaps under 1 eV in r²SCAN, it missed 66 measured coefficients by 20 μV/K in the median, and nine in ten by under 70."}, "notes": ["BoltzTraP2 interpolated the bands from 194 k-points that symmetry leaves distinct, and misses further points near the edges by about 2 meV.", "Each mass is that of one parabolic band with as many holes and the same conductivity or Seebeck coefficient.", "The values without an axis are for grains of all orientations side by side. In so low a symmetry the axes are the conductivity's principal ones, which are found anew at each doping and temperature.", "While one sign of carrier conducts, the coefficient depends on how the relaxation time changes with energy, and not on its length. The second set of values has scattering in proportion to the density of states, which in doped crystals missed measurements by more, nearly always falling short, and sometimes had the wrong sign.", "Doping only moves the Fermi level in the static crystal's bands, which is crude at 10²¹ per cm³. Phonon drag and polarons are left out, and whether the crystal can be so doped or so heated isn't calculated.", "The remaining notes are on the crystal's structure and ground state.", "Without spin–orbit coupling, a narrow gap in r²SCAN+rVV10 of a compound of Sb, Te, Hg or Tl can be too wide as well as too narrow.", "With spin–orbit coupling a gap in r²SCAN+rVV10 is usually too narrow, so it needn't be nearer the real one than the gap without."], "caution": "Some of these results are doubtful; see the notes after them.", "structure": {"cell": {"a": 13.137, "b": 7.614, "c": 8.373, "beta": 120.33}, "sites": [["In", "4a", 0, 0.0663, 0], ["In", "4a", 0.1612, 0.4068, 0.4978], ["Te", "4a", 0.0127, 0.4236, 0.1094], ["Te", "4a", 0.2194, 0.0806, 0.6531], ["Te", "4a", 0.3605, 0.3752, 0.1109]], "relaxed_in": "r²SCAN+rVV10", "starting_structure": "a calculated one from the Open Quantum Materials Database"}, "values": {"net_doping_per_cm3": [1e+18, 1e+19, 1e+20, 1e+21], "seebeck_coefficient_microvolt_per_K": {"300 K": [387, 204, 82, 35], "600 K": [512, 318, 156, 62], "900 K": [582, 394, 214, 84]}, "seebeck_coefficient_with_scattering_by_density_of_states_microvolt_per_K": {"300 K": [306, 125, 24, -3], "600 K": [416, 224, 69, 1], "900 K": [442, 292, 116, 11]}, "seebeck_coefficient_by_axis_microvolt_per_K": {"best conducting": {"300 K": [380, 197, 72, 34], "600 K": [498, 305, 142, 62], "900 K": [571, 380, 202, 82]}, "second": {"300 K": [410, 226, 99, 33], "600 K": [539, 345, 175, 60], "900 K": [600, 414, 229, 82]}, "third": {"300 K": [390, 210, 97, 39], "600 K": [531, 339, 177, 69], "900 K": [595, 418, 237, 96]}}, "conductivity_over_relaxation_time_1e18_per_ohm_m_s": {"300 K": [0.068, 0.62, 4.4, 24], "600 K": [0.048, 0.46, 3.8, 23], "900 K": [0.037, 0.36, 3.2, 21]}, "conductivity_over_relaxation_time_by_axis_1e18_per_ohm_m_s": {"best conducting": {"300 K": [0.14, 1.3, 8.1, 36], "600 K": [0.092, 0.89, 6.8, 35], "900 K": [0.067, 0.65, 5.6, 32]}, "second": {"300 K": [0.037, 0.36, 3.2, 22], "600 K": [0.032, 0.32, 3.0, 20], "900 K": [0.028, 0.28, 2.6, 18]}, "third": {"300 K": [0.024, 0.23, 1.8, 14], "600 K": [0.019, 0.19, 1.7, 13], "900 K": [0.016, 0.16, 1.5, 12]}}, "undoped_seebeck_coefficient_microvolt_per_K": {"600 K": -501, "900 K": -334}, "undoped_seebeck_coefficient_with_scattering_by_density_of_states_microvolt_per_K": {"600 K": -832, "900 K": -553}, "undoped_seebeck_coefficient_by_axis_microvolt_per_K": {"best conducting": {"600 K": -233, "900 K": -97}, "second": {"600 K": -633, "900 K": -418}, "third": {"600 K": -760, "900 K": -560}}, "undoped_conductivity_over_relaxation_time_1e18_per_ohm_m_s": {"600 K": 0.00012, "900 K": 0.006}, "undoped_conductivity_over_relaxation_time_by_axis_1e18_per_ohm_m_s": {"best conducting": {"600 K": 0.00014, "900 K": 0.007}, "second": {"600 K": 0.00011, "900 K": 0.0058}, "third": {"600 K": 9.3e-05, "900 K": 0.0052}}, "undoped_carriers_of_each_sign_per_cm3": {"600 K": 550000000000000.0, "900 K": 4.3e+16}, "fermi_level_below_the_valence_band_top_eV": {"300 K": [-0.05, 0.02, 0.13, 0.37], "600 K": [-0.18, -0.05, 0.1, 0.36], "900 K": [-0.33, -0.15, 0.05, 0.33]}, "conductivity_mass_in_electron_masses": {"300 K": [0.42, 0.45, 0.65, 1.2], "600 K": [0.59, 0.61, 0.74, 1.2], "900 K": [0.77, 0.78, 0.87, 1.4]}, "seebeck_mass_in_electron_masses": {"300 K": [0.44, 0.46, 0.62, 1.2], "600 K": [0.58, 0.59, 0.69, 1.1], "900 K": [0.71, 0.71, 0.78, 0.98]}, "highest_power_factor_over_relaxation_time_1e10_W_per_m_K2_s": {"300 K": 3.1, "600 K": 10, "900 K": 18}, "doping_at_that_power_factor_per_cm3": {"300 K": 4e+19, "600 K": 4e+20, "900 K": 4e+20}, "seebeck_coefficient_at_that_power_factor_microvolt_per_K": {"300 K": 119, "600 K": 89, "900 K": 133}, "with_a_coefficient_of_at_least_100_microvolt_per_K": {"highest_power_factor_over_relaxation_time_1e10_W_per_m_K2_s": {"600 K": 10}, "doping_at_that_power_factor_per_cm3": {"600 K": 3e+20}, "seebeck_coefficient_at_that_power_factor_microvolt_per_K": {"600 K": 100}}, "gap_of_these_bands_eV": 1.03}, "ground_state": {"method": "r²SCAN+rVV10", "program": "dft", "energy_above_hull_meV_per_atom": 7, "magnetic_order": "none"}, "notes_on_the_results": {"notes": ["The bands are r²SCAN's, corrected by a fit to HSE06's own levels at 49 k-points. Near the edges the fit misses a point that is left out of it by about 12 meV, on average.", "The bands have a gap of 1.03 eV, against a gap of 0.75 eV in r²SCAN with spin–orbit coupling.", "Within 0.3 eV of their top, the valence bands have maxima at Γ (one valley) and at Γ (one valley, 0.29 eV lower).", "The undoped values hang on the gap, and the coefficient above all on the assumption that electrons and holes have the same relaxation time. At 600 and 900 K they hold only for a perfect crystal, since a real one's defects can outnumber so few carriers. At 600 K the coefficient can be tens of μV/K off, since the sums count no state over 18 kT from the Fermi level. At 300 K the gap is too wide for the sums to give them.", "The highest power factor is sought among the dopings of 10¹⁷ to 10²¹ per cm³ that give the coefficient the carriers' own sign, and leave the Fermi level within 0.5 eV of the gap. At 600 K its coefficient is under 100 μV/K in size, so the carriers' own conduction of heat would leave a poor thermoelectric.", "The remaining notes are on the crystal's structure and ground state.", "The crystal lies 7 meV per atom above another structure of this formula, one from our own calculations in space group Cc too but with its atoms arranged differently."]}, "run_times": {"this_property": ["r²SCAN single point, 2 runs (10 atoms): 13 s (3×3×3 k-mesh) and 37 s (5×5×5 k-mesh) on 4 vCPUs (AMD EPYC).", "r²SCAN single point with band energies (10 atoms, 64 k-points, bands at 116 k-points): 25 s on 16 vCPUs (AMD EPYC).", "r²SCAN single point with band energies (10 atoms, 64 k-points, bands at 5 k-points): 23 s on 4 vCPUs (AMD EPYC).", "r²SCAN+SOC single point with band energies, 8 runs (10 atoms, 60 k-points): from 20 s (bands at 5 k-points) to 55 s (bands at 63 k-points) on 16 vCPUs (AMD EPYC), summing to 5.1 min.", "Gaussian-process model of a hybrid's correction to the bands, 4 runs: 1 to 2 s each on 4 vCPUs (Intel Xeon), summing to 6 s.", "HSE06+SOC single point with band energies, 4 runs (10 atoms, 16 k-points, light settings): from 80 s (bands at 9 k-points) to 2.8 min (bands at 12 k-points) on 32 vCPUs, summing to 7.6 min.", "BoltzTraP2, band interpolation and Boltzmann transport (10 atoms, 16 bands, 194 irreducible k-points): 16 s on 4 vCPUs (Intel Xeon).", "BoltzTraP2, band interpolation and search for valleys (10 atoms, 16 bands, 194 irreducible k-points): 11 s on 4 vCPUs (Intel Xeon).", "Together these used 5.7 vCPU-hours."]}}